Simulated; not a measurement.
{"formula": "VWAs4", "space_group": "Cm", "property": "plasma frequency and Fermi velocity", "method": {"name": "r²SCAN", "program": "The DFT code and BoltzTraP2 26.3.1", "known_error": "In our tests on 28 metals, its plasma frequencies missed the measured ones by 13% in the median and were mostly too high, most of all in the magnets Fe and FeSn, at 1.7 and 2.6 times the measured."}, "notes": ["BoltzTraP2 interpolated the bands from 614 irreducible k-points. The sums over the Fermi surface are at 300 K, without spin–orbit coupling. The plasma frequency is Drude's, unscreened. All electrons are taken to have one mean free path λ, which isn't calculated. Correlations that make electrons heavier are left out.", "These are the figures of the magnetic order that is given, and can change much with that order.", "The remaining notes are on the crystal's structure and ground state.", "r²SCAN can give a metal moments that are too large, or that the real one lacks, and can choose the wrong order."], "values": {"plasma_frequency_eV": 2.45, "rms_fermi_velocity_1e5_m_per_s": 3.79, "resistivity_times_mean_free_path_1e-16_ohm_m2": 32.7, "lowest_plasma_frequency_eV": 1.88, "highest_plasma_frequency_eV": 3.15, "resistivity_times_mean_free_path_along_best_axis_1e-16_ohm_m2": 21.6, "resistivity_times_mean_free_path_along_worst_axis_1e-16_ohm_m2": 51.0, "spin_polarisation_of_current_percent": 5}, "structure": {"cell": {"a": 9.1, "b": 3.322, "c": 7.589, "beta": 119.79}, "sites": [["V", "2a", 0, 0, 0], ["W", "2a", 0.3124, 0, 0.3978], ["As", "2a", 0.0139, 0, 0.6723], ["As", "2a", 0.3042, 0, 0.7362], ["As", "2a", 0.5589, 0, 0.3007], ["As", "2a", 0.7516, 0, 0.0934]], "relaxed_in": "r²SCAN", "starting_structure": "a calculated one from the Open Quantum Materials Database"}, "ground_state": {"method": "r²SCAN", "program": "dft", "energy_above_hull_meV_per_atom": 0, "magnetic_order": "ferromagnetic"}, "notes_on_the_results": {"notes": ["The plasma frequency is 3.15 eV at 4° from the normal to the ab plane, 2.13 along b and 1.88 at 4° from a, with a root mean square of 2.45.", "The resistivity times λ is 21.6 × 10⁻¹⁶ Ω m² normal to the ab plane, 38.4 along b and 51.0 along a, with a harmonic mean of 32.7.", "The mean plasma frequency is 1.78 eV for the majority spin and 1.69 eV for the minority spin, which add in squares. In these sums the two spins have 0.17 and 0.10 states per eV and atom, with root-mean-square velocities of 3.49 and 4.23 × 10⁵ m/s. With one relaxation time, the current's spin polarisation is 5%, in favour of the majority spin."]}, "run_times": {"this_property": ["r²SCAN single point with band energies, 3 runs (6 atoms, 1,280 k-points, spin-polarised): from 38 s (bands at 221 k-points) to 56 s (bands at 614 k-points) on 16 vCPUs (AMD EPYC), summing to 2.4 min.", "BoltzTraP2, band interpolation and Boltzmann transport, 2 runs (6 atoms, 6 bands): 4 s (221 irreducible k-points) and 5 s (614 irreducible k-points) on 4 vCPUs (AMD EPYC).", "Together these used 38 vCPU-minutes."]}}